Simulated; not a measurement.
{"formula": "Zr2CBi", "space_group": "R-3m", "property": "electric field gradients and quadrupole couplings", "method": {"name": "r²SCAN", "program": "dft", "known_error": "In our tests on 74 crystals, 83 quadrupole couplings of various elements lay typically 10% from the measured ones, and within 25% four times in five, though small ones can be far off."}, "notes": ["The gradients are for atoms at rest. Vzz is the tensor's principal value of largest size. A coupling is the size of eQVzz/h, for the isotope's tabulated quadrupole moment Q (Stone, IAEA, INDC(NDS)-0833, 2021, and for Bi arXiv:2503.19488). The gradients are calculated with harder PAW data than usual, which can change the gradients at elements other than Bi by about a tenth.", "Spin–orbit coupling is left out, which can move the gradients at and beside Bi. In our tests it moved some heavy elements' by next to nothing, and Bi's in Bi₂Se₃ by over half."], "caution": "Some of these results are doubtful; see the notes after them.", "values": {"sites": {"Zr": {"Vzz_1e21_V_per_m2": 3.42, "asymmetry": 0.0, "isotope": "91Zr", "quadrupole_coupling_size_MHz": 14.5, "highest_NQR_line_MHz": 4.36}, "C": {"Vzz_1e21_V_per_m2": 0.17, "asymmetry": 0.0}, "Bi": {"Vzz_1e21_V_per_m2": -56.5, "asymmetry": 0.0, "Vzz_axis": "along c", "isotope": "209Bi", "quadrupole_coupling_size_MHz": 576, "highest_NQR_line_MHz": 96.0}}}, "structure": {"cell": {"a": 3.481, "c": 21.78}, "sites": [["Zr", "6c", 0, 0, 0.2794], ["C", "3a", 0, 0, 0], ["Bi", "3b", 0, 0, 0.5]], "relaxed_in": "r²SCAN", "starting_structure": "a calculated one from the Alexandria database"}, "ground_state": {"method": "r²SCAN", "program": "dft", "energy_above_hull_meV_per_atom": 48, "magnetic_order": "none"}, "notes_on_the_results": {"notes": ["By Löwdin's projections, Bi's p orbital along the axis of Vzz holds 1.36 electrons, and the two across it 1.10 each on average. These counts move charge from anions to cations, so they compare only between sites with like neighbours, and to about 0.03 electron. In our tests such counts followed large changes of a gradient, but not always those of about 10%.", "At Zr and C, a coarser mesh of k-points may change the gradient by up to a quarter, or by 0.04 × 10²¹ V/m² where it is small.", "The remaining notes are on the crystal's structure and ground state.", "Another structure of this formula, one from Alexandria in space group P6_3/mmc, lies 46 meV per atom below the crystal."]}, "run_times": {"this_property": ["r²SCAN single point with electric field gradients (4 atoms, 16,384 k-points, 800 eV cutoff): 57 s on 16 vCPUs (Intel Xeon).", "r²SCAN single point with electric field gradients (4 atoms, 5,776 k-points, 800 eV cutoff): 73 s on 4 vCPUs (Intel Xeon).", "r²SCAN single point (4 atoms, 3,200 k-points): 27 s on 4 vCPUs (Intel Xeon).", "Together these used 22 vCPU-minutes."]}}